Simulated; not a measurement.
{"formula": "Nb3V4Fe2", "space_group": "P-1", "property": "relaxed structure and formation energy", "method": {"name": "r²SCAN", "program": "dft", "known_error": "On magnetic metals in our tests, it missed measured formation enthalpies by 0.08 eV per atom and volumes by 2% on average. Its competing phases and elements may have used any of our builds. Put on one zero, their energies agreed within 0.13 meV per atom in nine of ten, but about one magnetic run in fifty ended in another state."}, "notes": ["A learned potential took the relaxation's first steps, and DFT finished it. No distortion of lower symmetry was looked for, except any that an order of spins or orbitals brings, so the crystal may be unstable against one.", "The hull is built from a list of measured and predicted phases of these elements, in the same method. Most of those were relaxed by a learned potential and then loosely by DFT, which in a few left the potential's cell as it was.", "In our tests the cohesive energies of 22 transition metals missed by 0.4 eV per atom on average, and a compound carries its elements' errors in proportion.", "The states at the Fermi level are averaged over about 0.1 eV.", "A label such as Nb1 counts that element's sites, in the structure's order.", "The formation energy is relative to bcc Nb, bcc V and ferromagnetic bcc Fe.", "Our list of phases has no other structure of this formula, so none was compared.", "r²SCAN puts the magnetic metals Cr, Fe and Co too low in energy beside many of their compounds, so one that has been made can seem unstable, most of all where that element is among its competing phases. In our tests, the formation energies of CoSb, Co₂P, Zr₂Co, HfCo₂, FeGe, FeSi and Cr₃Si lay about 0.1 to 0.2 eV per atom above measured ones, but those of Pt's alloys with Cr or Fe (CrPt₃, FePt, FePt₃ and Fe₃Pt) lay about as far below.", "r²SCAN can give a metal moments that are too large, or that the real one lacks, and can choose the wrong order."], "caution": "Some of these results are doubtful; see the notes after them.", "structure": {"cell": {"a": 4.951, "b": 4.952, "c": 12.207, "alpha": 89.57, "beta": 89.38, "gamma": 60.52}, "sites": [["Nb", "2i", 0.1615, 0.6664, 0.2075], ["Nb", "2i", 0.1686, 0.6678, 0.4574], ["Nb", "2i", 0.496, 0.0017, 0.1234], ["V", "1a", 0, 0, 0], ["V", "1f", 0.5, 0, 0.5], ["V", "2i", 0.1669, 0.1659, 0.3322], ["V", "2i", 0.1739, 0.6648, 0.8351], ["V", "2i", 0.3339, 0.3344, 0.6678], ["Fe", "1c", 0, 0.5, 0], ["Fe", "1e", 0.5, 0.5, 0], ["Fe", "2i", 0.3328, 0.8343, 0.6672]], "relaxed_in": "r²SCAN", "before_relaxation": {"source": "a guess, made by putting other elements into another crystal's structure, and relaxing or resizing it with learned potentials", "space_group": "P-1", "cell": {"a": 4.918, "b": 4.938, "c": 12.302, "alpha": 89.01, "beta": 89.18, "gamma": 61.26}, "sites": [["Nb", "2i", 0.16, 0.6647, 0.2081], ["Nb", "2i", 0.1669, 0.6674, 0.4577], ["Nb", "2i", 0.4942, 0.0002, 0.1244], ["V", "1a", 0, 0, 0], ["V", "1f", 0.5, 0, 0.5], ["V", "2i", 0.1652, 0.1657, 0.3329], ["V", "2i", 0.1758, 0.6687, 0.8334], ["V", "2i", 0.3358, 0.3353, 0.667], ["Fe", "1c", 0, 0.5, 0], ["Fe", "1e", 0.5, 0.5, 0], ["Fe", "2i", 0.3349, 0.8358, 0.6668]]}}, "values": {"formation_energy_eV_per_atom": -0.07, "energy_above_hull_meV_per_atom": 5, "cohesive_energy_eV_per_atom": 5.33, "band_gap_eV": 0.0, "states_at_fermi_level_per_eV_per_atom": 0.79, "unenhanced_sommerfeld_coefficient_mJ_per_K2_per_mol_of_atoms": 1.87, "density_g_per_cm3": 7.58, "volume_Å3_per_atom": 14.47, "magnetic_order": "ferrimagnetic", "kind_of_order_is_decided_in_this_method": false, "net_moment_μB_per_formula_unit": 2.1, "dimensions_of_bonding": 3, "is_polar": false, "nearest_neighbours_Å": {"V–Fe": 2.46, "Nb–V": 2.87}, "neighbours": {"Nb1": "8 V at 2.87 to 2.94 Å, 4 Fe (3 at 2.91 and 1 at 2.94 Å) and 4 Nb (1 at 3.03 and 3 at 3.05 Å)", "Nb2": "9 V at 2.88 to 2.94 Å, 3 Fe (1 at 2.92, 1 at 2.93 and 1 at 2.94 Å) and 4 Nb at 3.05 Å", "Nb3": "7 V at 2.89 to 2.93 Å, 5 Fe at 2.89 to 2.94 Å and 4 Nb (1 at 3.01, 1 at 3.03 and 2 at 3.05 Å)", "V1": "4 Fe (2 at 2.48 and 2 at 2.49 Å), 2 V at 2.48 Å and 6 Nb (4 at 2.90 and 2 at 2.91 Å) [icosahedron]", "V2, V3 and V5": "2 Fe at 2.47 to 2.48 Å, 4 V at 2.49 to 2.53 Å and 6 Nb at 2.87 to 2.94 Å [icosahedron]", "V4": "3 Fe (1 at 2.46 and 2 at 2.47 Å), 3 V (1 at 2.48, 1 at 2.49 and 1 at 2.53 Å) and 6 Nb at 2.89 to 2.93 Å [icosahedron]", "Fe1 and Fe2": "4 V at 2.46 to 2.49 Å, 2 Fe at 2.48 Å and 6 Nb at 2.89 to 2.92 Å [icosahedron]", "Fe3": "6 V (3 at 2.47 and 3 at 2.48 Å) and 6 Nb at 2.91 to 2.94 Å [icosahedron]"}, "lowest_mixture_of_other_formulas": [{"formula": "Nb2V3Fe", "space_group": "R-3m", "share_of_atoms": 0.8, "formation_energy_eV_per_atom": -0.073, "structure_is_from": "Alexandria"}, {"formula": "VFe2", "space_group": "I4/mmm", "share_of_atoms": 0.133, "formation_energy_eV_per_atom": -0.127, "structure_is_by_analogy": true}, {"formula": "Nb", "share_of_atoms": 0.067}], "energy_above_that_mixture_meV_per_atom": 5}, "notes_on_the_results": {"notes": ["The relaxed crystal is itself among the listed phases, one built by analogy with a form of Zr₃V₄Fe₂.", "The magnetic order is undecided, since the lowest states are too close to rank with confidence."]}, "run_times": {"relaxation_and_ground_state": ["The learned potential PET-OMat, first guess at the structure, which DFT may not use (18 atoms): 12 s on 4 vCPUs (AMD EPYC).", "r²SCAN single point, 5 runs (18 atoms, spin-polarised): from 44 s (40 k-points) to 3.4 min (140 k-points, light settings) on 16 vCPUs (AMD EPYC), summing to 11 min.", "r²SCAN relaxation, 6 runs (spin-polarised): from 90 s (18 atoms, 192 k-points, 5 steps) to 6.2 min (36 atoms, 180 k-points, 4 steps) on 16 vCPUs, summing to 19 min.", "r²SCAN single point, 34 runs: from 13 s (18 atoms, 140 k-points, light settings) to 4.0 min (36 atoms, 180 k-points, spin-polarised) on 16 vCPUs, summing to 49 min.", "r²SCAN single point with band energies, 2 runs (18 atoms, 360 k-points, spin-polarised): 2.1 min (bands at 239 k-points) and 2.2 min (bands at 240 k-points) on 16 vCPUs (AMD EPYC).", "Together these used 22 vCPU-hours."]}}